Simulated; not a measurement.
{"formula": "LaPtGe", "space_group": "I4_1md", "property": "electron–phonon coupling and superconductivity", "method": {"name": "Harmonic phonons and their coupling to the electrons by linear response in r²SCAN, without spin–orbit coupling, and then the isotropic Eliashberg equations, with an assumed μ* of 0.13, the conventional value (arXiv:cond-mat/9604124), which we take at the phonons' root mean square energy", "program": "dft", "known_error": "In our tests on 39 superconductors it gave 0.3 to 5.5 times the measured transition temperature, and typically 1.3 times, on 20 its λ was typically 1.5 times the value inferred from experiment, and a few metals that hardly superconduct, or don't, got transitions of up to 12 K."}, "notes": ["The mesh of phonons stands for a supercell 12 Å wide. The electrons' smearing of 0.4 eV, with which the phonons were calculated, can hide a weak charge-density wave. For the sums over the Fermi surface, the phonons and their coupling were interpolated onto a much denser mesh.", "Spin–orbit coupling is left out, which may matter with Pt.", "Our own script gets the gap at 0 K, which is Δ and not 2Δ, from the isotropic transition by Mitrović's fit, the coherence length from that gap, and the penetration depth from λ and the plasma energy, as means over directions for a crystal without defects."], "caution": "Some of these results are doubtful; see the notes after them.", "values": {"electron_phonon_coupling_lambda": 0.95, "lambda_by_the_element_that_moves": {"La": 0.31, "Pt": 0.41, "Ge": 0.23}, "three_lowest_branches_share_of_lambda_percent": 34, "most_strongly_coupled_share_of_the_zone_that_gives_half_of_lambda_percent": 35, "superconducting_temperature_K": 5.8, "superconducting_temperature_at_other_mu_star_K": {"0.10": 7.1, "0.16": 4.7}, "superconducting_temperature_anisotropic_K": 6.5, "superconducting_temperature_by_mcmillans_formula_K": 6.0, "superconducting_temperature_by_allen_and_dynes_formula_K": 6.3, "superconducting_gap_meV": 0.96, "gap_spread_percent": 55, "london_penetration_depth_nm": 91, "coherence_length_nm": 41, "sommerfeld_coefficient_with_phonon_enhancement_mJ_per_K2_per_mol_of_formula_units": 8.2, "states_of_both_spins_at_fermi_level_per_eV_per_atom": 0.59, "plasma_energy_eV": 3.0, "root_mean_square_fermi_speed_1e6_m_per_s": 0.37, "coupling_weighted_logarithmic_mean_phonon_energy_meV": 9.4, "coupling_weighted_root_mean_square_phonon_energy_meV": 11, "lambda_times_mean_square_phonon_energy_meV2": 120, "phonon_energy_below_which_half_of_lambda_lies_meV": 8.9, "highest_phonon_energy_meV": 28}, "measured": ["The measured electron–phonon coupling is 0.67, by McMillan's formula from the critical temperature, on a polycrystal (Sajilesh et al., arXiv:1810.03271, 2018).", "The measured superconducting critical temperature is 2.9 K, by heat capacity, on a polycrystal (Sajilesh et al., arXiv:1810.03271, 2018).", "The measured Sommerfeld coefficient is 7.12 mJ/K² per mole of formula units, from 3.2 to 7.7 K, by heat capacity, on a polycrystal (Sajilesh et al., arXiv:1810.03271, 2018).", "The coupling isn't measured directly. It is fitted to a tunnelling spectrum, or worked out from the critical temperature with an assumed Coulomb repulsion.", "A measured coefficient includes the enhancement of the electrons' mass by phonons and by spin fluctuations.", "Measured: Sommerfeld coefficient 2.37 mJ/(K² mol of atoms) (from 3.2 to 7.7 K, by heat capacity, on a polycrystal).", "Measured: electron–phonon coupling constant 0.67 (tetragonal LaPtSi-type, ordered ternary variant of alpha-ThSi2, by McMillan's formula, specific heat and Tc).", "Measured: superconducting temperature 3.4 K.", "Measured: superconducting temperature 3.53 K (tI12 (LaPtSi type))."], "structure": {"cell": {"a": 4.289, "c": 15.044}, "sites": [["La", "4a", 0, 0, 0], ["Pt", "4a", 0, 0, 0.4146], ["Ge", "4a", 0, 0, 0.5808]], "relaxed_in": "r²SCAN", "starting_structure": "a calculated one from the Materials Project"}, "ground_state": {"method": "r²SCAN", "program": "dft", "energy_above_hull_meV_per_atom": 0, "magnetic_order": "none"}, "notes_on_the_results": {"notes": ["The anisotropic transition temperature is from equations that let the gap vary over the Fermi surface, and follow the density of states away from the Fermi level. At a quarter of that temperature, the middle 90% of the states at the Fermi level have gaps of 0.72 to 1.28 meV, a spread of 55% of their mean.", "With an eighth of the points on the mesh for the Fermi surface, λ comes out 1% lower, and the transition 0.2 K lower. The full mesh's density of states is within 3% of the converged one. The phonons' own mesh wasn't refined. The phonons were calculated directly at none of the wavevectors that would double the primitive cell, so an instability there could be missed."]}, "run_times": {"this_property": ["r²SCAN single point, 2 runs (6 atoms): 7 s (64 k-points) and 25 s (800 k-points) on 4 vCPUs (Intel Xeon).", "r²SCAN relaxation (6 atoms, 288 k-points, 2 steps): 14 s on 4 vCPUs (Intel Xeon).", "r²SCAN DFPT electron–phonon coupling with its ground state, Boltzmann resistivity and Eliashberg equations (6 atoms, 243 k-points, 9-point q-mesh, 4,608-point fine k- and q-mesh): 28 min on 16 vCPUs (AMD EPYC).", "Together these used 7.6 vCPU-hours."]}}